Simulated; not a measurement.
{"material": "A free film of monoclinic (P2₁/c) ZrO2 with (111) faces, 3 layers of cations thick, at its crystal's own lattice, bare", "series": ["A free film of monoclinic (P2₁/c) ZrO2 with (111) faces, at its crystal's own lattice, bare. What changes is the thickness.", "A free film of a compound in the phase monoclinic (P2₁/c) with (111) faces, 3 layers of cations thick, at its crystal's own lattice, bare. What changes is the compound.", "A free film of ZrO2 with faces that come from the fluorite cube's {111}, 3 layers of cations thick, at its crystal's own lattice, bare. What changes is the phase and its face.", "A free film of monoclinic (P2₁/c) ZrO2 with (111) faces, 3 layers of cations thick, bare. What changes is the strain.", "A free film of monoclinic (P2₁/c) ZrO2 with (111) faces, 3 layers of cations thick, at its crystal's own lattice, with both faces ended alike. What changes is the ending."], "method": "Plane-wave PAW DFT in VASP 6.6.1, with static nuclei and a 600 eV cutoff, on a neutral periodic film of Zr12O24 with 14 Å of vacuum and a dipole correction. It was cut from the crystal's r²SCAN+rVV10 structure (indexed on a cell of 5.130, 5.234 and 5.291 Å at 90.0°, 99.1° and 90.0°), with a face of 7.328 × 7.442 Å at 115.0°. Energies are on a 1×2 k-mesh that is shifted off Γ. Levels are on a 2×2 one with Γ, which can miss a band's edge, and so are HSE06's energies, as differences from r²SCAN+rVV10's. One-shot HSE06 is HSE06's energy and levels on r²SCAN+rVV10's orbitals, without self-consistency. There is no vibrational energy, substrate or electrode. The learned potential PET-MAD, with an electrostatic term of ours, relaxed 277 arrangements of a face on 1 cut between the layers of cations, with the inside held, and then 10 whole films. It also relaxed 3 starts made from the forms that like films take at another thickness or strain, in a smaller cell or in a like compound. With steps from PET-MAD, r²SCAN+rVV10 relaxed 1 structure. No larger cell was searched, and no other phase unless this film or a like one fell into it. Every atom was free, with no symmetry. The other functionals' values are single points on that structure and on its crystal's. By our own marks, a film keeps its phase if at most a twentieth of its middle layers' bonds break, as few are new, and as vectors they lie within 0.42 Å of the crystal's on average. A bond that moves by over 1.2 Å counts as broken.", "known_errors": ["r²SCAN+rVV10's bare surface energies, as means over Wulff shapes, against 17 measured on oxides, nearly all by calorimetry on powders: 28% off on average (our mark is 25%), and 7 are too large in size; the changes between them are 79% off (mark 50%), and 37 of 49 go the right way. This missed our marks. The measurements disagree too: monoclinic ZrO2 has 3.45 J/m² by its heat of solution (Radha et al., 2009), and 1.93 by that of adsorbing water (Drazin and Castro, 2015).", "r²SCAN+rVV10's shifts of the outer atoms, against 18 from diffraction on TiO2, Al2O3, MgO and ZnO: 64% off on average (our mark is 40%), and 12 are too large in size; 16 of 18 have the right sign. This missed our marks.", "The crystals' ionisation energies in HSE06, one-shot or self-consistent, against 9 from photoemission on oxides and GaN: 7% off on average (our mark is 10%), and 3 are too large in size; the changes between them are 71% off (mark 50%), and 24 of 27 go the right way. This missed our marks.", "A search with twice the effort, from another seed, found a lower form, by over 0.02 J/m², in 0 of 40 bare films that keep their phase. The largest gain was 0.00 J/m², or 0% of their mean surface energy.", "The records give the forms so found, but a film with no such start may have missed as much.", "In PBEsol, Quantum ESPRESSO's energies for each area differ from VASP's by 1.1% on average, in 82 of our bare films.", "On average over the 319 of our bare ZrO2 films that had both, one-shot HSE06 differs from self-consistent HSE06 by 0.2% in the energy for each area, +0.05 eV (+0.6%) in the ionisation energy and +0.12 eV (+2.4%) in the gap."], "thickness_at_the_crystal's_density_nm": 0.85, "r²SCAN+rVV10_phase": "Of the 56 bonds that its middle has as cut, it has broken 0, and it has made 0 new. As vectors they lie 0.19 Å from the crystal's. The coordination there is 6.7. So it keeps its phase.", "energies": {"about": "The film's energy over that of its crystal, for the area of its two faces, so it's their mean.", "surface_energy_J_per_m2": {"r²SCAN+rVV10": 1.54, "r²SCAN": 1.323, "PBEsol": 1.266, "LDA": 1.502, "one-shot HSE06": 1.228, "HSE06": 1.227, "spread_as_percent_of_the_main_value": 20}, "the_compound's_usual_phase": "monoclinic (P2₁/c)", "the_film's_energy_over_that_phase's_crystal_meV_per_cation": {"r²SCAN+rVV10": 791.5, "r²SCAN": 680.0, "PBEsol": 650.8, "LDA": 772.0, "one-shot HSE06": 631.1, "HSE06": 630.7}}, "r²SCAN+rVV10_stress": {"about": "The film's stress beyond its crystal's, as the mean of its two faces. It's positive where a face would shrink, and x is along the cell's first axis.", "surface_stress_N_per_m": {"xx": 4.41, "yy": 2.01, "xy": -1.24}}, "levels_eV": {"the_top's_vacuum_over_the_bottom's": {"r²SCAN+rVV10": 0.0, "r²SCAN": 0.0, "PBEsol": 0.0, "LDA": 0.0, "HSE06": 0.0}, "about_the_edges": "Against the vacuum beside each face. The film's own edges are its last filled and first empty levels, wherever in the film they lie. The crystal's edges are those of the bulk, placed by the mean potential at the middle layers' cations, so they leave out surface states and confinement.", "the_film's_own_edges": {"r²SCAN+rVV10": {"top": {"ionisation_energy": 7.06, "electron_affinity": 2.85}, "bottom": {"ionisation_energy": 7.06, "electron_affinity": 2.85}, "gap": 4.2}, "one-shot HSE06": {"top": {"ionisation_energy": 7.81, "electron_affinity": 2.4}, "bottom": {"ionisation_energy": 7.81, "electron_affinity": 2.4}, "gap": 5.41}, "HSE06": {"top": {"ionisation_energy": 7.76, "electron_affinity": 2.45}, "bottom": {"ionisation_energy": 7.76, "electron_affinity": 2.45}, "gap": 5.31}}, "the_crystal's_edges": {"r²SCAN+rVV10": {"top": {"ionisation_energy": 7.22, "electron_affinity": 3.07}, "bottom": {"ionisation_energy": 7.22, "electron_affinity": 3.08}, "gap": 4.15}, "one-shot HSE06": {"top": {"ionisation_energy": 7.95, "electron_affinity": 2.64}, "bottom": {"ionisation_energy": 7.95, "electron_affinity": 2.64}, "gap": 5.31}, "HSE06": {"top": {"ionisation_energy": 7.91, "electron_affinity": 2.69}, "bottom": {"ionisation_energy": 7.91, "electron_affinity": 2.69}, "gap": 5.22}}}, "r²SCAN+rVV10_structure": {"about": "Coordinations are Hoppe's effective ones, with their weighted bond lengths. An anion's charge is Bader's, with its hydrogens'. A face's anions are those down to 1.2 Å under its outer layer of cations.", "space_group_within_0.05_A": "P-1", "its_cut_leaves_two_like_faces": true, "the_crystal": {"coordination": 6.7, "bond_A": 2.143, "bader_charge_e": 2.67, "anions": ["4 O on 3 cations at 2.10 Å, -1.31 e", "4 O on 4 cations at 2.21 Å, -1.36 e"]}, "layers_of_cations_from_the_top": {"coordination": [5.5, 6.7, 5.5], "bond_A": [2.114, 2.137, 2.113], "bader_charge_e": [2.63, 2.67, 2.63]}, "spacings_between_them_A": [2.829, 2.829], "their_changes_from_the_crystal's_percent": [-0.3, -0.3], "each_face's_anions_and_any_foreign_ones_inside": {"top": ["2 O on 2 cations at 2.01 Å, -1.26 e", "4 O on 3 cations at 2.16 Å, -1.34 e", "2 O on 4 cations at 2.22 Å, -1.35 e"], "bottom": ["2 O on 2 cations at 2.01 Å, -1.26 e", "4 O on 3 cations at 2.16 Å, -1.34 e", "2 O on 4 cations at 2.22 Å, -1.35 e"]}, "cell_A": [[7.328, 0.0, 0.0], [-3.15, 6.743, 0.0], [0.0, 0.0, 21.8]], "fractional_positions": {"O": "0.0547 0.5550 0.6799; 0.6967 0.6540 0.6683; 0.2486 0.2747 0.6647; 0.6781 0.1557 0.6563; 0.9004 0.9799 0.6071; 0.3043 0.8582 0.6065; 0.8409 0.4745 0.5819; 0.4662 0.5716 0.5780; 0.4375 0.2271 0.5507; 0.0680 0.3156 0.5419; 0.6133 0.9415 0.5330; 0.0251 0.8084 0.5244; 0.2494 0.6441 0.4755; 0.6612 0.5110 0.4669; 0.2065 0.1369 0.4581; 0.8371 0.2253 0.4493; 0.8085 0.8809 0.4220; 0.4338 0.9782 0.4181; 0.9704 0.5944 0.3935; 0.3744 0.4727 0.3929; 0.5967 0.2969 0.3436; 0.0262 0.1779 0.3353; 0.5781 0.7988 0.3317; 0.2200 0.8977 0.3201", "Zr": "0.9908 0.3029 0.6364; 0.5253 0.3618 0.6344; 0.9918 0.7385 0.6254; 0.5839 0.8482 0.6230; 0.3419 0.9570 0.5114; 0.9059 0.0213 0.5041; 0.3686 0.4311 0.4959; 0.9325 0.4955 0.4886; 0.6910 0.6046 0.3770; 0.2831 0.7143 0.3746; 0.7496 0.0910 0.3656; 0.2841 0.1498 0.3636"}}, "run_times": ["a crystal's r²SCAN+rVV10 relaxation in VASP, with steps from PET-MAD, 10 runs (12 to 24 atoms): 274 to 1,537 s each on 16 vCPUs (AMD EPYC, Intel Xeon).", "a search of the faces with the learned potential PET-MAD, 2 runs (36 atoms): 148 to 292 s each on 16 vCPUs (Intel Xeon).", "a film's r²SCAN+rVV10 relaxation in VASP, with steps from PET-MAD (36 atoms): 484 s on 16 vCPUs (AMD EPYC).", "relaxations with the learned potential PET-MAD (36 atoms): 38 s on 8 vCPUs (Intel Xeon).", "a film's single points in VASP, in r²SCAN+rVV10, r²SCAN, PBEsol and the LDA, with Bader's charges by critic2 (36 atoms): 745 s on 16 vCPUs (AMD EPYC).", "a film's one-shot HSE06 single point in VASP, after one in r²SCAN+rVV10 (36 atoms): 390 s on 16 vCPUs (Intel Xeon).", "a film's HSE06 single point in VASP, after one in r²SCAN+rVV10 (36 atoms): 3,298 s on 32 vCPUs (AMD EPYC).", "a crystal's single points in VASP, in r²SCAN+rVV10, r²SCAN, PBEsol and the LDA, with Bader's charges by critic2 (12 atoms): 274 s on 8 vCPUs (AMD EPYC).", "a crystal's one-shot HSE06 single point in VASP, after one in r²SCAN+rVV10, 2 runs (12 atoms): 165 to 197 s each on 8 vCPUs (AMD EPYC, Intel Xeon).", "a crystal's HSE06 single point in VASP, after one in r²SCAN+rVV10, 2 runs (12 atoms): 995 to 1,148 s each on 32 vCPUs (AMD EPYC, Intel Xeon).", "a crystal's single points in VASP, in r²SCAN+rVV10, r²SCAN, PBEsol and the LDA, with Bader's charges by critic2 (12 atoms): 179 s on 16 vCPUs (AMD EPYC).", "a crystal's r²SCAN+rVV10 relaxation in VASP, with steps from PET-MAD, 2 runs (12 atoms): 330 to 446 s each on 8 vCPUs (Intel Xeon)."]}